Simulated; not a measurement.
{"material": "amorphous SiO₂/largely crystalline HfO₂ with an oxide layer of 50% Dy and 50% Mg", "family": "dipole layers between amorphous silica and largely crystalline hafnia", "design": {"dopant": "Mg", "codopant": "Dy", "share": 50}, "added_cations_1e14_per_cm2": {"Dy": 3.63, "Mg": 3.63}, "method": "Learned potentials made this structure. NEP89 quenched the two films, and PET-MAD relaxed them, and then, with every mass set to 25 u, melted the middle of the stack at 5000 K, held it at 3200 K for 4.5 ps, cooled it to 1400 K in 9 ps and then to 100 K, and relaxed it. r²SCAN in our DFT code at 500 eV (PAW, Γ point, dipole correction) then relaxed it for up to 12 steps, towards 0.12 eV/Å. Atoms tagged 0 stayed where the potentials put them, and those tagged 2 moved as one body. The undoped stacks' and crystalline oxides' values were calculated beforehand in our DFT code, with the same PAW files. A threshold shift is the vacuum step of a blank, which is the same stack with a layer of HfO₂, less this stack's. The learned potential is poor for open 4f shells, so it melted Y in place of Dy, and only the DFT relaxation tells the two apart. There Dy is trivalent, with its 4f electrons held in the core, so their levels are left out of the gap.", "check_against_measurements": "This method missed its check: for six elements, differences between mean shifts were 0.32 V off, where 0.25 was allowed and predicting no change gives 0.44. That supports a large change's direction, and not its size. The other quantities are unchecked. Measured with Dy alone, in other stacks: about −0.25 V from a 1 nm cap, of which an unknown share reached the interface (Van Elshocht et al., Journal of Vacuum Science and Technology B 27, 209, 2009).", "limits": "There is no silicon channel, gate metal or fixed charge, and the layer was put at the interface by hand. The potentials have no explicit long-range electrostatics. PET-MAD's energies favour large dipoles more than r²SCAN's do, so it probably exaggerates differences between layers. The slab's free faces can set its gap. The melt's height is fixed by an assumed volume for each oxide, which the added thickness mostly repeats.", "note": "This is one small glass. Its step scatters from glass to glass by 0.6 to 1.2 V, depending on the layer, so only the mean of many is a prediction. A state's shares are as our DFT code divides it among the atoms, and another division would give other shares.", "caution": "Some of these results are doubtful; see the notes after them.", "zero_of_the_shifts": "The blank only adds HfO₂ to HfO₂, which should shift nothing, yet its vacuum step lies 0.26 ± 0.05 V from that of the stack with no layer, for an unknown cause. So the zero of these shifts is unsure by about that much, and those from the blank were mostly more negative than the measured ones.", "threshold_shift_of_all_cells_V": {"mean": -0.388, "standard_error": 0.078, "cells": 128, "mean_from_the_stack_with_no_layer": -0.124}, "r2SCAN": {"vacuum_step_hafnia_less_silica_eV": -2.027, "slab_gap_eV": 3.235, "highest_filled_state_shares": {"O": 0.94, "Si": 0.03, "Hf": 0.0, "Dy": 0.02, "Mg": 0.0}, "lowest_empty_state_shares": {"O": 0.41, "Si": 0.0, "Hf": 0.56, "Dy": 0.0, "Mg": 0.03}, "threshold_shift_V": 0.507, "largest_force_left_eV_per_angstrom": 0.069, "dopants": {"Dy": {"effective_coordination_number": 5.29, "oxygen_bond_angstrom": 2.253, "share_of_its_oxygens_on_Si": 0.62, "share_of_its_oxygens_on_Hf": 0.31}, "Mg": {"effective_coordination_number": 4.05, "oxygen_bond_angstrom": 2.005, "share_of_its_oxygens_on_Si": 0.47, "share_of_its_oxygens_on_Hf": 0.47}}, "Si_O_Si_bridges": 43, "oxygens_on_one_Si": 11, "O_O_bonds": 0}, "structure_from_the_learned_potentials": {"cell_angstrom": [10.5, 10.5, 29.0], "elements": "O Si O Si O O O Si O O Si Si O O Si Si O Si O Si O O O O O O Si O O Si Si O Si O O O O O O O O O Si O Si Si Si Si O O O O O O O O Si Si O O O O Si Si O O Si O O O O Si O O Hf O Hf O O O O O O O Hf Hf O Hf O O O O O O O O O O O Hf O Hf O O O Hf Hf O Hf O Hf O O O O Hf O O O O O Hf Hf Hf O Hf O Hf O O O O O Hf Hf O Hf Hf Hf O Hf O Hf O O Dy Mg O O Mg Dy Mg Dy O Mg O O O Dy O O O", "tags": "100110101110011100010110001110011100100000011001011110001000101100111110121121111111111222122111222222212111222122212121222111112221211222211122111111111111111111", "positions_angstrom": [[6.182, 8.878, 13.432], [8.084, 5.656, 6.852], [2.458, 1.23, 8.048], [0.651, 1.748, 11.887], [4.131, 6.138, 10.151], [4.621, 7.228, 5.757], [2.44, 3.231, 10.098], [8.967, 0.831, 7.436], [1.629, 7.189, 11.031], [5.589, 8.172, 10.679], [2.88, 3.486, 11.635], [7.81, 8.662, 7.054], [7.625, 8.585, 8.687], [8.253, 7.26, 10.767], [1.962, 6.314, 12.374], [6.584, 9.14, 9.852], [8.011, 5.58, 8.48], [2.859, 3.557, 6.019], [8.404, 7.239, 6.525], [9.878, 4.345, 12.008], [5.014, 1.647, 7.495], [9.042, 8.851, 13.442], [10.065, 2.844, 11.414], [6.356, 9.006, 6.422], [0.539, 3.223, 8.217], [4.599, 8.04, 8.22], [5.731, 2.217, 11.58], [8.854, 4.91, 10.921], [5.8, 5.971, 12.149], [5.016, 5.669, 6.171], [3.93, 6.607, 8.647], [5.35, 0.721, 12.142], [1.227, 7.376, 9.491], [2.964, 4.971, 12.286], [9.648, 1.973, 6.488], [4.716, 5.544, 7.749], [1.116, 0.852, 10.626], [10.43, 6.488, 9.204], [6.643, 5.344, 6.087], [5.637, 10.237, 9.01], [2.336, 6.854, 8.404], [2.965, 3.714, 7.631], [6.07, 1.26, 8.642], [6.842, 2.953, 12.462], [4.796, 6.942, 11.385], [10.417, 3.417, 6.698], [4.815, 8.59, 6.691], [10.153, 9.741, 12.713], [9.85, 0.458, 8.731], [9.913, 9.592, 11.134], [9.416, 3.907, 13.606], [1.912, 2.509, 12.528], [1.031, 9.363, 13.455], [3.967, 4.629, 5.424], [7.546, 1.38, 7.995], [0.984, 8.976, 9.296], [6.566, 10.226, 12.584], [3.644, 0.997, 6.906], [3.87, 9.921, 6.476], [9.304, 4.615, 6.467], [4.404, 3.087, 11.92], [1.226, 3.705, 5.716], [8.874, 6.155, 9.798], [9.765, 4.839, 15.016], [8.76, 9.914, 6.649], [3.258, 1.998, 5.659], [0.193, 10.217, 9.872], [3.609, 7.443, 12.381], [5.978, 2.186, 9.972], [0.805, 4.932, 15.538], [10.161, 0.922, 12.933], [2.073, 2.758, 8.583], [6.854, 7.528, 17.765], [3.341, 9.046, 21.754], [6.745, 6.224, 19.382], [8.612, 7.681, 19.888], [1.589, 7.932, 22.04], [1.704, 10.311, 19.688], [3.366, 0.279, 14.743], [6.729, 5.867, 14.541], [8.806, 4.376, 16.227], [10.43, 7.443, 17.827], [5.0, 2.477, 19.887], [10.254, 10.129, 18.139], [3.321, 1.069, 19.41], [3.217, 6.104, 19.424], [3.342, 10.116, 17.732], [10.34, 0.019, 23.142], [8.588, 4.117, 23.568], [5.087, 4.116, 23.576], [5.686, 10.041, 16.439], [8.591, 1.311, 23.517], [1.592, 9.371, 23.566], [5.035, 10.444, 19.586], [1.888, 8.116, 16.116], [8.574, 8.775, 16.093], [10.339, 9.046, 21.753], [8.588, 9.368, 23.568], [5.089, 6.559, 23.519], [3.341, 5.266, 23.144], [10.336, 1.269, 21.558], [3.341, 0.016, 23.145], [1.586, 6.56, 23.511], [1.586, 7.687, 19.894], [1.585, 1.312, 23.515], [10.311, 6.225, 19.489], [8.689, 8.748, 18.064], [3.556, 2.136, 17.735], [6.84, 0.017, 23.145], [3.342, 3.797, 21.754], [8.588, 2.681, 22.042], [8.706, 2.073, 19.69], [6.835, 3.798, 21.755], [3.341, 1.27, 21.562], [5.09, 9.367, 23.572], [4.949, 3.703, 17.921], [6.834, 6.52, 21.563], [6.553, 4.972, 17.677], [6.837, 9.048, 21.752], [1.545, 2.342, 19.839], [10.339, 6.519, 21.558], [8.588, 7.932, 22.042], [6.838, 5.266, 23.146], [4.353, 1.068, 16.143], [8.632, 5.13, 19.263], [2.431, 6.044, 16.057], [5.281, 7.712, 19.899], [1.702, 8.838, 18.202], [1.592, 4.118, 23.568], [3.34, 6.52, 21.561], [5.093, 1.31, 23.521], [6.636, 2.373, 17.867], [8.591, 6.558, 23.512], [5.181, 8.971, 18.222], [6.721, 1.232, 19.454], [10.34, 3.795, 21.753], [5.089, 7.93, 22.043], [1.591, 2.681, 22.041], [10.34, 5.266, 23.141], [7.457, 0.528, 13.701], [0.069, 1.084, 19.563], [3.358, 5.009, 17.557], [5.088, 2.679, 22.045], [6.838, 1.272, 21.561], [7.315, 10.018, 18.676], [10.403, 8.036, 15.044], [7.404, 6.01, 16.266], [3.929, 6.032, 14.95], [7.289, 9.946, 11.12], [8.127, 3.706, 17.947], [5.23, 4.593, 13.904], [8.421, 2.128, 13.194], [3.07, 8.742, 14.095], [9.272, 6.31, 14.517], [7.143, 9.654, 15.118], [4.986, 5.104, 19.602], [1.447, 5.17, 19.409], [4.963, 2.987, 15.729], [7.6, 7.062, 12.888], [3.455, 7.604, 18.062], [1.65, 6.895, 13.865], [0.591, 5.306, 12.222]]}, "structure_after_r2SCAN": {"cell_angstrom": [10.5, 10.5, 29.0], "elements": "O Si O Si O O O Si O O Si Si O O Si Si O Si O Si O O O O O O Si O O Si Si O Si O O O O O O O O O Si O Si Si Si Si O O O O O O O O Si Si O O O O Si Si O O Si O O O O Si O O Hf O Hf O O O O O O O Hf Hf O Hf O O O O O O O O O O O Hf O Hf O O O Hf Hf O Hf O Hf O O O O Hf O O O O O Hf Hf Hf O Hf O Hf O O O O O Hf Hf O Hf Hf Hf O Hf O Hf O O Dy Mg O O Mg Dy Mg Dy O Mg O O O Dy O O O", "tags": "100110101110011100010110001110011100100000011001011110001000101100111110121121111111111222122111222222212111222122212121222111112221211222211122111111111111111111", "positions_angstrom": [[6.346, 8.755, 13.313], [8.084, 5.656, 6.852], [2.458, 1.23, 8.048], [0.692, 1.726, 11.837], [4.172, 6.107, 10.128], [4.621, 7.228, 5.757], [2.475, 3.204, 10.094], [8.967, 0.831, 7.436], [1.688, 7.211, 11.004], [5.614, 8.181, 10.647], [2.926, 3.43, 11.628], [7.81, 8.662, 7.054], [7.625, 8.585, 8.687], [8.273, 7.268, 10.716], [2.089, 6.276, 12.288], [6.598, 9.153, 9.824], [8.011, 5.58, 8.48], [2.859, 3.557, 6.019], [8.404, 7.239, 6.525], [10.008, 4.294, 11.905], [5.014, 1.647, 7.495], [9.162, 8.748, 13.398], [10.177, 2.826, 11.236], [6.356, 9.006, 6.422], [0.539, 3.223, 8.217], [4.599, 8.04, 8.22], [5.77, 2.132, 11.579], [8.887, 4.94, 10.965], [5.902, 5.946, 12.061], [5.016, 5.669, 6.171], [3.93, 6.607, 8.647], [5.417, 0.632, 12.139], [1.23, 7.382, 9.48], [3.08, 4.92, 12.253], [9.648, 1.973, 6.488], [4.716, 5.544, 7.749], [1.186, 0.805, 10.608], [10.43, 6.488, 9.204], [6.643, 5.344, 6.087], [5.637, 10.237, 9.01], [2.336, 6.854, 8.404], [2.965, 3.714, 7.631], [6.07, 1.26, 8.642], [6.88, 2.885, 12.456], [4.882, 6.916, 11.328], [10.417, 3.417, 6.698], [4.815, 8.59, 6.691], [10.225, 9.721, 12.683], [9.85, 0.458, 8.731], [9.919, 9.603, 11.116], [9.651, 3.803, 13.495], [1.934, 2.484, 12.524], [1.134, 9.351, 13.373], [3.967, 4.629, 5.424], [7.546, 1.38, 7.995], [0.984, 8.976, 9.296], [6.665, 10.15, 12.522], [3.644, 0.997, 6.906], [3.87, 9.921, 6.476], [9.304, 4.615, 6.467], [4.43, 2.973, 11.936], [1.226, 3.705, 5.716], [8.891, 6.145, 9.779], [10.115, 4.615, 14.944], [8.76, 9.914, 6.649], [3.258, 1.998, 5.659], [0.206, 10.221, 9.858], [3.681, 7.379, 12.312], [5.991, 2.171, 9.977], [1.163, 4.742, 15.388], [10.199, 0.916, 12.898], [2.073, 2.758, 8.583], [7.15, 7.242, 17.532], [3.64, 8.753, 21.48], [7.049, 5.933, 19.117], [8.904, 7.387, 19.65], [1.887, 7.639, 21.766], [1.966, 10.088, 19.482], [3.615, 0.238, 14.573], [6.984, 5.567, 14.354], [9.191, 3.952, 16.082], [10.7, 7.18, 17.558], [5.297, 2.201, 19.629], [10.544, 9.861, 17.928], [3.62, 0.796, 19.153], [3.531, 5.85, 19.153], [3.62, 9.823, 17.578], [10.638, -0.274, 22.868], [8.887, 3.824, 23.294], [5.386, 3.823, 23.302], [5.924, 9.782, 16.221], [8.889, 1.018, 23.243], [1.89, 9.078, 23.292], [5.331, 10.169, 19.345], [2.11, 8.099, 15.926], [8.799, 8.635, 15.948], [10.637, 8.754, 21.479], [8.886, 9.076, 23.294], [5.387, 6.266, 23.245], [3.639, 4.973, 22.87], [10.635, 0.976, 21.284], [3.64, -0.277, 22.871], [1.885, 6.267, 23.237], [1.887, 7.424, 19.635], [1.884, 1.019, 23.241], [10.614, 5.945, 19.215], [8.957, 8.49, 17.871], [3.869, 1.873, 17.48], [7.138, -0.276, 22.871], [3.64, 3.504, 21.48], [8.886, 2.388, 21.768], [8.978, 1.844, 19.415], [7.134, 3.504, 21.481], [3.639, 0.977, 21.288], [5.388, 9.074, 23.298], [5.237, 3.481, 17.656], [7.132, 6.227, 21.289], [6.9, 4.665, 17.449], [7.135, 8.755, 21.478], [1.851, 2.098, 19.572], [10.637, 6.226, 21.284], [8.886, 7.639, 21.768], [7.136, 4.972, 22.872], [4.729, 0.937, 15.896], [8.939, 4.851, 19.029], [2.729, 5.988, 15.925], [5.493, 7.41, 19.61], [1.944, 8.638, 17.991], [1.89, 3.825, 23.294], [3.639, 6.227, 21.287], [5.391, 1.017, 23.247], [6.885, 2.039, 17.553], [8.889, 6.265, 23.238], [5.451, 8.712, 17.961], [6.989, 0.964, 19.184], [10.639, 3.502, 21.479], [5.388, 7.636, 21.77], [1.889, 2.388, 21.767], [10.639, 4.973, 22.868], [7.548, 0.452, 13.65], [0.366, 0.869, 19.288], [3.677, 4.762, 17.293], [5.387, 2.386, 21.771], [7.136, 0.978, 21.287], [7.581, 9.741, 18.457], [10.607, 7.901, 14.939], [7.801, 5.678, 16.019], [4.186, 6.08, 14.793], [7.356, 9.958, 11.046], [8.43, 3.357, 17.761], [5.348, 4.487, 13.745], [8.456, 2.121, 13.27], [3.183, 8.716, 13.984], [9.476, 6.1, 14.675], [7.404, 9.454, 14.944], [5.289, 4.829, 19.345], [1.758, 4.913, 19.144], [5.24, 2.882, 15.505], [7.733, 6.924, 12.797], [3.66, 7.278, 17.702], [1.771, 6.814, 13.79], [0.723, 5.258, 12.079]]}, "notes_on_the_results": {"known_limit": "Where our DFT code holds a lanthanide's 4f shell in the core, it uses pslibrary's PAW files with an added f projector. That projector was set by agreement with VASP, so a repeat in VASP isn't wholly independent. "}, "run_times": ["melt and quench of 2 cells with the learned potential PET-MAD, 64 runs (162 atoms): 2,444 to 7,464 s each on 4 vCPUs (AMD EPYC, Intel Xeon).", "r²SCAN relaxation in our DFT code, 128 runs (162 atoms): 111 to 1,557 s each on 16 vCPUs (AMD EPYC, Intel Xeon).", "HSE06 single point in our DFT code, 4 runs (162 atoms): 434 to 1,188 s each on 16 vCPUs (AMD EPYC, Intel Xeon)."]}